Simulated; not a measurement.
{"formula": "Ca2FeO4", "space_group": "I4_1/acd", "property": "plasma frequency and Fermi velocity", "method": {"name": "r²SCAN+U (U = 2.5 eV on Fe)", "program": "The DFT code and BoltzTraP2 26.3.1", "known_error": "In our tests on 28 metals, its plasma frequencies missed the measured ones by 13% in the median and were mostly too high, most of all in the magnets Fe and FeSn, at 1.7 and 2.6 times the measured."}, "notes": ["The sums over the Fermi surface are at 300 K, without spin–orbit coupling. The plasma frequency is Drude's, unscreened. All electrons are taken to have one mean free path λ, which isn't calculated. Correlations that make electrons heavier are left out.", "These figures depend on the U, and this method can leave a real Mott insulator metallic.", "These are the figures of the magnetic order that is given, and can change much with that order.", "The remaining notes are on the crystal's structure and ground state.", "r²SCAN+U can choose the wrong magnetic order, or give one to a crystal that really has none."], "caution": "Some of these results are doubtful; see the notes after them.", "structure": {"origin_choice": 2, "cell": {"a": 5.283, "c": 23.832}, "sites": [["Ca", "16d", 0, 0.25, 0.0521], ["Fe", "8a", 0, 0.25, 0.375], ["O", "16d", 0, 0.25, 0.2933], ["O", "16f", 0.2203, 0.4703, 0.125]], "relaxed_in": "r²SCAN+U (U = 2.5 eV on Fe)", "starting_structure": "a calculated one from the Alexandria database"}, "values": {"plasma_frequency_eV": 2.18, "rms_fermi_velocity_1e5_m_per_s": 4.83, "resistivity_times_mean_free_path_1e-16_ohm_m2": 52.7, "lowest_plasma_frequency_eV": 0.82, "highest_plasma_frequency_eV": 2.61, "resistivity_times_mean_free_path_along_best_axis_1e-16_ohm_m2": 37.6, "resistivity_times_mean_free_path_along_worst_axis_1e-16_ohm_m2": 273, "spin_polarisation_of_current_percent": 100}, "ground_state": {"method": "r²SCAN+U", "program": "dft", "energy_above_hull_meV_per_atom": 5, "magnetic_order": "ferromagnetic", "kind_of_order_is_decided_in_this_method": false}, "notes_on_the_results": {"notes": ["The plasma frequency is 2.61 eV in the ab plane and 0.82 along c, with a root mean square of 2.18.", "The resistivity times λ is 37.6 × 10⁻¹⁶ Ω m² in the ab plane and 273 along c, with a harmonic mean of 52.7.", "The mean plasma frequency is 2.18 eV for the majority spin and 0.00 eV for the minority spin, which add in squares. In these sums the two spins have 0.09 and 0.00 states per eV and atom. With one relaxation time, the current's spin polarisation is 100%, in favour of the majority spin.", "These figures aren't quite converged: between the two densest k-meshes that were used, the lowest, the middle and the highest plasma frequency differ by 0.02, 0.08 and 0.08 eV, and their root mean square by 3%.", "A check of the slopes at some points suggests that the interpolation makes the plasma frequency about 3% too low.", "The remaining notes are on the crystal's structure and ground state.", "The magnetic order is undecided, since the lowest states are too close to rank with confidence.", "The gap depends on the order: in r²SCAN+U and on the same k-points, another state, with opposed spins and no net moment, has a gap of 0.31 eV.", "The Fe ions lie on a symmetry axis and, by a rough count from the net moment, may have their d level partly filled, and no run started from a Jahn–Teller distortion that alternates from ion to ion. So r²SCAN+U could have missed a gap that needs such a distortion, or an order of the orbitals or charges.", "The crystal comes out as a metal with its U, which suits insulators: a U favours moments, and an order of charges or orbitals that would open a gap can be missed."]}, "run_times": {"this_property": ["r²SCAN+U single point with band energies, 48 runs (28 atoms, 576 k-points, spin-polarised): from 52 s (bands at 228 k-points) to 3.9 min (bands at 320 k-points) on 16 vCPUs, summing to 83 min.", "BoltzTraP2, band interpolation and Boltzmann transport, 6 runs (28 atoms, 8 bands): from 3 s (30 irreducible k-points) to 85 s (3,159 irreducible k-points) on 4 vCPUs, summing to 1.8 min.", "BoltzTraP2, band interpolation and Boltzmann transport (28 atoms, 8 bands, 8,846 irreducible k-points): 6.8 min on 32 vCPUs (AMD EPYC).", "Together these used 26 vCPU-hours."]}}